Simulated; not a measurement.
{"property": "capture of carriers at a defect's level", "host": "α-quartz SiO₂", "formula": "SiO2", "space_group": "P3_221", "defect": "Ge on a site of Si next to N on a site of O", "symbol": "Ge_Si–N_O", "level": "(0/-1)", "series": ["Capture at the levels of Ge_Si–N_O in α-quartz SiO₂", "Capture at the (0/-1) level of Ge_Si in α-quartz SiO₂, alone and with a neighbouring defect", "Capture at the (0/-1) level of N_O in α-quartz SiO₂, alone and with a neighbouring defect"], "method": "Every value is calculated by DFT, and not measured, in our plane-wave PAW DFT code. Each is under its method's name: the screened hybrid HSE06; DD-r²SCAN, which is r²SCAN with a share of 1/ε∞ = 0.417 of unscreened exact exchange; the middle-range hybrid HISS; or plain r²SCAN, whose gap is too narrow. The cell has 144 sites, on r²SCAN's lattice, with one mean-value k-point and smooth cutoffs centred on 510 eV (HSE06 and HISS) and 540 eV (DD-r²SCAN and r²SCAN). Each charge's start came from a search of many sites, shapes and spins in r²SCAN and HSE06, on an earlier build. HSE06 relaxed those starts. To find two states that a downhill path joins, one charge's structure is then given the other charge and relaxed. Each method relaxed both states at those spins, and followed each along the line through the minima, with closed shells kept unpolarised. Lower electronic states were searched for at both minima's structures, and not at the other points. The points take a looser SCF tolerance than the default, which moved a test's energy by under 0.2 meV. Where the carrier leaves its orbital on the defect, the difference of the two curves is extended as a straight line. Levels have Kumagai and Oba's correction (Phys. Rev. B 89, 195205), and count from that method's own band edges. The ions beyond the cell are added, as a second vibration that a point charge displaces, to the relaxation energies, Huang–Rhys factors, light, barriers and cross-sections. Cross-sections follow Alkauskas, Yan and Van de Walle (Phys. Rev. B 90, 075202), on each method's anharmonic curves. All take HSE06's electron–phonon coupling with the bands within 26 meV of the edge, uncorrected for the cell's charge, and a point charge's Sommerfeld factor at HSE06's harmonic mean mass. That analysis is by our own code. There is no spin–orbit coupling, dispersion term, vibrational entropy or narrowing of the gap by vibrations.", "lab_check": {"result": "This kind missed most of the marks that were set before it was compared with measurements. Only its levels passed. The figures are HSE06's, mostly for Si, Ge and GaN, and no gate oxide or silicon nitride was checked.", "levels": "Passed in HSE06 and DD-r²SCAN, and missed in the other two. 55 of 57 were found, and missed by 0.13 eV on average (10% of the gap), and by up to 0.67. DD-r²SCAN's missed by 0.13, HISS's by 0.18 and r²SCAN's by 0.28. Differences within a host missed by 0.14 eV, which is 90% of their mean size, though those over 0.2 eV had the right sign in 93% of pairs. The only three in oxides (Ga₂O₃ and ZnO) were all about 0.4 eV too shallow (34 to 71% of their depth). HSE06's gaps of GaN and AlN are 8% too narrow, and the other hybrids' 5 to 16% too wide. Oxides' gaps may be further off.", "relaxation_energies": "Missed. 20 were too large by 0.17 eV on average (53% of the measured mean), as an offset and not a factor, and the other hybrids' were larger still. In GaN about 0.07 eV of that comes from how the measured ones are defined. Changes within a host were good to 28%, and those over 0.1 eV had the right sign in 96% of pairs. Ten phonon energies were 37% too low, largely as they leave out the ions beyond the cell.", "light": "Missed. All 16 energies were too low, by 0.45 eV on average (17%; DD-r²SCAN's missed by 12% and HISS's by 11%) and by up to 1.3 in ZnO, though changes over 0.2 eV within a host all had the right sign. Ten widths in GaN were within 11% on average, but their order was unreliable.", "cross_sections": "Missed badly. 30 of 44 got a value. The 16 that release under three times their relaxation energy were off by a median factor of 10, and by up to 10⁵. The other 14 were off by a median factor of about 6,000, and by up to 10¹⁰ or more, nearly all too low, as were all 7 at attractive centres.", "barriers": "Missed. The cross-sections' own had a value for only 11, which missed by 0.02 eV on average, or as much as their size. Of the 16 classical barriers on the curves, 8 were under 0.1 eV, and the rest were 0.12 to 2.3 eV. So a high barrier or a small cross-section here doesn't show that the real capture is slow."}, "known_error": "A random sample, of 69 levels of 25 defects, was repeated in HSE06 in a cell about twice as large, at one k-point. In gaps over 2 eV the levels moved by 0.3% of the gap on average, the relaxation energies by 1.5% of their mean and the barriers by 5% of theirs. In narrower gaps those were 1.3%, 7% and 27%, the last mostly in a few cases. Cross-sections typically moved under twofold, but at worst by over 10⁵ (in Ge). By the later, fuller set of those repeats, about one in nine distances between the minima, and one in seven Huang–Rhys factors, moved by 10% or more. Searching 26 crossings in all coordinates changed their barriers by about 20% of their mean, and lowered 5 by over 0.1 eV. In a small cell, VASP's HSE06 repeated 172 sums of the two relaxation energies to 0.3% of their mean in the wider gaps, and to 0.5% in the narrower. In one more it ended in another electronic state, and was 55% higher. A barrier that rests on an extended curve is rough. Searching 61 defects again, with three times the random moves, found a lower state at 7 of their 183 stable charges (4%).", "definitions": "Q is the mass-weighted distance along the straight line from the higher charge's minimum (x = 0) to the lower's (x = 1). A charge's relaxation energy is its energy at the other's structure above its own minimum. Its phonon energy is from the cell's curvature along Q about that minimum, and its Huang–Rhys factor counts the phonons in its relaxation. A barrier on the curves is the least classical energy at which the two states meet, with the carrier at its band's edge. Tunnelling or a crossing off the line can make a real activation energy far lower, and a repulsive centre's field adds to it. Marcus's is (released − λ)²/4λ, for the mean relaxation energy λ, where the two are within twofold. A capture is inverted if it releases more than the final charge's relaxation energy. Light's energies are vertical ones, between the level and that band's edge. They're given where they lie in the gap and both charges keep the carrier on the defect, and don't show that it glows. A width is at half height, for a Gaussian. It takes one vibration along the line for all those in the cell, and so is narrower than they would give wherever soft and stiff ones both take part. A cross-section is for direct capture by many phonons alone, into one final structure, and is the coefficient over √(3kT/m), with the density-of-states mass. It leaves out capture through excited or hydrogen-like states, other vibrations, Auger capture and light, so a real one can be far larger. The carrier is taken to be in its band, though many oxides trap holes by themselves. A host's atom between the sites, with an empty site beside it, has sometimes just swung aside by about 1 Å, with its bonds whole. A small v is a vacancy.", "notes_with_values_in_HSE06_unless_they_name_another_method": ["Some of these results are doubtful; see the notes after them."], "band_gap_eV": {"HSE06": 7.82, "DD-r²SCAN": 10.58, "HISS": 8.97, "r²SCAN": 6.61}, "level_above_valence_band_eV": {"HSE06": 3.62, "DD-r²SCAN": 5.51, "HISS": 4.41, "r²SCAN": 2.76}, "distance_between_the_minima_u½Å": {"HSE06": 1.86, "DD-r²SCAN": 1.86, "HISS": 1.87, "r²SCAN": 1.87}, "longest_move_of_an_atom_Å": {"HSE06": 0.12, "DD-r²SCAN": 0.13, "HISS": 0.13, "r²SCAN": 0.13}, "part_of_each_relaxation_energy_from_ions_beyond_the_cell_eV": 0.33, "states": [{"charge": 0, "net_spin_μB": 1, "structure_in_HSE06": "One Ge lies on a 4-fold site of Si, with 3 O at 1.73 Å and 1 N at 1.80 Å. One N lies on a 2-fold site of O, with 1 Si at 1.72 Å and 1 Ge at 1.80 Å. Those two atoms are 1.80 Å apart.", "relaxation_energy_eV": {"HSE06": 1.25, "DD-r²SCAN": 1.32, "HISS": 1.31, "r²SCAN": 1.18}, "phonon_energy_meV": {"HSE06": 45, "DD-r²SCAN": 47, "HISS": 47, "r²SCAN": 44}, "Huang_Rhys_factor": {"HSE06": 23.0, "DD-r²SCAN": 24.0, "HISS": 24.0, "r²SCAN": 22.0}}, {"charge": -1, "net_spin_μB": 0, "structure_in_HSE06": "One Ge lies on a 4-fold site of Si, with 1 N at 1.71 Å and 3 O at 1.77 Å. One N lies 0.31 Å from a 2-fold site of O, with 1 Si at 1.63 Å and 1 Ge at 1.71 Å. Those two atoms are 1.71 Å apart.", "relaxation_energy_eV": {"HSE06": 1.3, "DD-r²SCAN": 1.36, "HISS": 1.35, "r²SCAN": 1.25}, "phonon_energy_meV": {"HSE06": 50, "DD-r²SCAN": 52, "HISS": 52, "r²SCAN": 49}, "Huang_Rhys_factor": {"HSE06": 22.0, "DD-r²SCAN": 23.0, "HISS": 22.0, "r²SCAN": 21.0}}], "electron_capture": {"reaction": "Ge_Si–N_O(0) + e⁻ → Ge_Si–N_O(-1)", "centre": "neutral", "energy_released_eV": {"HSE06": 4.2, "DD-r²SCAN": 5.07, "HISS": 4.56, "r²SCAN": 3.85}, "barrier_on_the_curves_eV": {"DD-r²SCAN": "over 2.5"}, "Marcus's_barrier_eV": {"HSE06": 1.69, "DD-r²SCAN": "over 2.5", "HISS": 1.96, "r²SCAN": 1.43}, "emitted_light_eV": {"HSE06": 2.91, "DD-r²SCAN": 3.71, "HISS": 3.21, "r²SCAN": 2.6}, "its_width_at_0_K_eV": {"HSE06": 0.69, "DD-r²SCAN": 0.71, "HISS": 0.71, "r²SCAN": 0.68}, "absorbed_light_that_frees_the_carrier_eV": {"HSE06": 5.45, "DD-r²SCAN": 6.39, "HISS": 5.88, "r²SCAN": 5.03}, "doubts_on_the_cross_section": "In HSE06 the capture releases over three times its relaxation energy, where one vibration gives far too little, and other routes usually take over.", "direct_multiphonon_cross_section_at_300_K_cm²": {"HSE06": "under 1e-24", "DD-r²SCAN": "under 1e-24", "HISS": "under 1e-24", "r²SCAN": "under 1e-24"}, "in_HSE06": {"coupling_eV_per_u½Å": 0.013, "coupling_taken_at": "Ge_Si–N_O(-1)", "Sommerfeld_factor_at_300_K": 1.0}}, "hole_capture": {"reaction": "Ge_Si–N_O(-1) + h⁺ → Ge_Si–N_O(0)", "centre": "attractive", "energy_released_eV": {"HSE06": 3.62, "DD-r²SCAN": 5.51, "HISS": 4.41, "r²SCAN": 2.76}, "barrier_rests_on_an_extended_curve_in": "r²SCAN", "barrier_on_the_curves_eV": {"DD-r²SCAN": "over 2.5"}, "Marcus's_barrier_eV": {"HSE06": 1.08, "DD-r²SCAN": "over 2.5", "HISS": 1.78, "r²SCAN": 0.49}, "emitted_light_eV": {"HSE06": 2.37, "DD-r²SCAN": 4.19, "HISS": 3.1, "r²SCAN": 1.58}, "its_width_at_0_K_eV": {"HSE06": 0.68, "DD-r²SCAN": 0.71, "HISS": 0.7, "r²SCAN": 0.65}, "absorbed_light_that_frees_the_carrier_eV": {"HSE06": 4.92, "DD-r²SCAN": 6.87, "HISS": 5.76, "r²SCAN": 4.01}, "doubts_on_the_cross_section": "An attractive centre often captures much faster through its hydrogen-like states.", "direct_multiphonon_cross_section_at_300_K_cm²": {"HSE06": 2.6e-22, "DD-r²SCAN": "under 1e-24", "HISS": "under 1e-24", "r²SCAN": 1.7e-18}, "in_HSE06": {"coupling_eV_per_u½Å": 0.0061, "coupling_taken_at": "Ge_Si–N_O(0)", "Sommerfeld_factor_at_300_K": 63.0, "coefficient_at_300_K_cm³_per_s": 1.5e-15, "cross_section_cm²": {"150 K": 1.5e-22, "450 K": 9.6e-22}, "its_activation_energy_near_300_K_eV": 0.06}}, "agreement_between_methods": {"the_level_lies": {"in the gap's lower half": "HSE06, HISS and r²SCAN", "in the gap's upper half": "DD-r²SCAN"}, "the_lower_barrier_on_the_curves_is": {"the hole's": "HSE06 and r²SCAN", "neither, within 0.05 eV or both too high": "DD-r²SCAN", "the electron's": "HISS"}, "the_electron's_capture_is": {"inverted": "HSE06, DD-r²SCAN, HISS and r²SCAN"}, "the_hole's_capture_is": {"inverted": "HSE06, DD-r²SCAN, HISS and r²SCAN"}, "range_of_λ_among_the_hybrids_as_percent_of_its_mean": 5}, "atoms_in_HSE06": {"orbital_that_takes_the_carrier": "By Löwdin's projections at x = 0.5 and one k-point, which can make like atoms differ, it has 80% on N1 (mostly p), and 0% on the half of the atoms that is furthest from the defect.", "bonds_and_near_distances_that_change_most_Å_from_0_to_-1": ["Ge1–N1 1.802 → 1.707", "Si1–N1 1.717 → 1.625", "Si1–O4 1.610 → 1.654", "O2–Ge1 1.730 → 1.771", "O3–Ge1 1.733 → 1.773", "O1–Ge1 1.729 → 1.767"], "columns": "atom | place at x = 0, in Å from the defect's middle | move to x = 1, in Å | moments at x = 0 and 1, in μB | Bader charges likewise", "nearest_atoms": ["Ge1 | 0.49 0.35 -0.67 | -0.06 -0.04 0.09 | 0.05 0.00 | 2.54 2.48", "N1 | -0.49 -0.35 0.67 | 0.05 0.03 0.07 | 0.79 0.00 | -1.36 -1.97", "Si1 | -2.08 0.04 1.18 | 0.12 -0.01 -0.01 | 0.06 0.00 | 3.31 3.29", "O2 | 2.09 0.64 -0.08 | 0.04 -0.05 -0.09 | 0.01 0.00 | -1.50 -1.52", "O3 | 0.48 -0.80 -1.97 | 0.04 0.07 -0.05 | 0.02 0.00 | -1.50 -1.53", "O4 | -1.95 1.17 2.31 | -0.12 0.01 0.03 | 0.03 0.00 | -1.66 -1.68"]}, "curves_in_HSE06": {"columns": "x | Q in u½Å | the cell's energy in eV above its own minimum, of Ge_Si–N_O(0) | of Ge_Si–N_O(-1). Brackets mark a point that the curve leaves out, as one charge's electrons are changing their state there or before it, and a dash one that wasn't obtained.", "points": ["-1.85 | -3.45 | 2.589 | 6.675", "-0.86 | -1.59 | 0.588 | 3.083", "-0.40 | -0.74 | 0.132 | 1.827", "0.00 | 0.00 | 0.000 | 0.966", "0.25 | 0.47 | 0.054 | 0.555", "0.50 | 0.93 | 0.221 | 0.252", "0.75 | 1.40 | 0.505 | 0.064", "1.00 | 1.86 | 0.913 | 0.000", "1.37 | 2.55 | 1.752 | 0.148", "1.74 | 3.25 | 2.871 | 0.609", "2.12 | 3.94 | 4.230 | 1.408", "2.50 | 4.66 | (5.730) | 2.607"]}, "host_crystal": {"primitive_cell_Å": ["4.9192 0.0000 0.0000", "-2.4596 4.2602 0.0000", "0.0000 0.0000 5.4160"], "supercell_matrix": [[-2, 1, 0], [-2, -3, 0], [2, 1, 2]], "nearest_image_Å": 13, "means_over_directions_in_r²SCAN": {"optical_permittivity": 2.4, "static_permittivity": 4.5, "mean_longitudinal_optical_phonon_meV": 124}, "masses_of_one_band_and_valley_in_HSE06": {"electron": {"density_of_states": 0.49, "harmonic_mean": 0.49}, "hole": {"density_of_states": 4.2, "harmonic_mean": 3.0}}}, "notes_on_the_results": {"notes_with_values_in_HSE06_unless_they_name_another_method": ["A level that involves a strongly relaxed state can depend on the cell. "]}, "run_times": ["HSE06 relaxation and search for lower electronic states in our DFT code, 3 runs (144 atoms): 19 to 31 s each on one H100.", "HSE06 in our DFT code: both charges' relaxations, the points of both curves, and the searches for lower electronic states (144 atoms): 138 s on one H100.", "HSE06 relaxation of the perfect supercell, and band edges in the primitive cell, in our DFT code (144 atoms): 15 s on one H200.", "HSE06 electron–phonon couplings with the band edges in our DFT code (144 atoms): 110 s on one H100.", "DD-r²SCAN in our DFT code: both charges' relaxations, the points of both curves, and the searches for lower electronic states (144 atoms): 225 s on one H100.", "DD-r²SCAN relaxation of the perfect supercell, and band edges in the primitive cell, in our DFT code (144 atoms): 14 s on one H200.", "HISS in our DFT code: both charges' relaxations, the points of both curves, and the searches for lower electronic states (144 atoms): 192 s on one H100.", "HISS relaxation of the perfect supercell, and band edges in the primitive cell, in our DFT code (144 atoms): 24 s on one H200.", "r²SCAN in our DFT code: both charges' relaxations, the points of both curves, and the searches for lower electronic states (144 atoms): 463 s on 32 vCPUs (Intel Xeon 6975P-C).", "r²SCAN relaxation of the perfect supercell, and band edges in the primitive cell, in our DFT code (144 atoms): 10 s on 32 vCPUs (AMD EPYC)."]}